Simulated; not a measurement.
{"formula": "Sr3Pd2Zn4", "space_group": "C2/m", "property": "electric field gradients and quadrupole couplings", "method": {"name": "r²SCAN", "program": "our DFT code", "known_error": "In our tests on 74 crystals, 83 quadrupole couplings of various elements lay typically 10% from the measured ones, and within 25% four times in five, though small ones can be far off."}, "notes": ["The gradients are for atoms at rest. Vzz is the tensor's principal value of largest size. A coupling is the size of eQVzz/h, for the isotope's tabulated quadrupole moment Q (Stone, IAEA, INDC(NDS)-0833, 2021). A site's number counts its element's sites in the structure's order.", "The gradient at Pd is what is left of large parts that cancel. In our repeats of gradients over 0.3 × 10²¹ V/m² that passed our other checks, our DFT code's and VASP's sizes differed by over a quarter at 3 of 36 sites of Pd and 12 of 55 of Pt."], "caution": "Some of these results are doubtful; see the notes after them.", "structure": {"cell": {"a": 11.616, "b": 4.392, "c": 8.815, "beta": 102.72}, "sites": [["Sr", "2a", 0, 0, 0], ["Sr", "4i", 0.3296, 0, 0.3406], ["Pd", "4i", 0.3909, 0, 0.7257], ["Zn", "4i", 0.0514, 0, 0.3821], ["Zn", "4i", 0.2777, 0, 0.9417]], "relaxed_in": "r²SCAN", "starting_structure": "a calculated one from the Alexandria database"}, "values": {"sites": {"Sr1": {"Vzz_1e21_V_per_m2": -3.61, "asymmetry": 0.57, "isotope": "87Sr", "quadrupole_coupling_size_MHz": 26.6, "highest_NQR_line_MHz": 4.31}, "Sr2": {"Vzz_1e21_V_per_m2": -3.43, "asymmetry": 0.31, "isotope": "87Sr", "quadrupole_coupling_size_MHz": 25.3, "highest_NQR_line_MHz": 4.18}, "Pd": {"Vzz_1e21_V_per_m2": 6.12, "asymmetry": 0.33, "isotope": "105Pd", "quadrupole_coupling_size_MHz": 97.7, "highest_NQR_line_MHz": 28.7}, "Zn1": {"Vzz_1e21_V_per_m2": 7.21, "asymmetry": 0.33, "Vzz_axis": "at 89° to its shortest bond (to Pd)", "isotope": "67Zn", "quadrupole_coupling_size_MHz": 21.3, "highest_NQR_line_MHz": 6.25}, "Zn2": {"Vzz_1e21_V_per_m2": 6.56, "asymmetry": 0.33, "Vzz_axis": "at 89° to its shortest bond (to Pd)", "isotope": "67Zn", "quadrupole_coupling_size_MHz": 19.3, "highest_NQR_line_MHz": 5.69}}}, "ground_state": {"method": "r²SCAN", "program": "our DFT code", "energy_above_hull_meV_per_atom": 16, "magnetic_order": "none"}, "notes_on_the_results": {"notes": ["At Sr1, Sr2 and Pd, a coarser mesh of k-points may change the gradient by up to a quarter, or by 0.04 × 10²¹ V/m² where it is small."]}, "run_times": {"this_property": ["Our DFT code, r²SCAN single point with electric field gradients, 2 runs (9 atoms): 17 s (800 k-points) and 44 s (1,920 k-points) on 16 vCPUs (AMD EPYC)."]}}